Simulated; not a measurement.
{"formula": "Y3Ru2Pt", "space_group": "P4/mmm", "property": "plasma frequency and Fermi velocity", "method": {"name": "r²SCAN", "program": "The DFT code and BoltzTraP2 26.3.1", "known_error": "In our tests on 28 metals, its plasma frequencies missed the measured ones by 13% in the median and were mostly too high, most of all in the magnets Fe and FeSn, at 1.7 and 2.6 times the measured."}, "notes": ["BoltzTraP2 interpolated the bands from 2660 irreducible k-points. The sums over the Fermi surface are at 300 K, without spin–orbit coupling. The plasma frequency is Drude's, unscreened. All electrons are taken to have one mean free path λ, which isn't calculated. Correlations that make electrons heavier are left out."], "structure": {"cell": {"a": 3.444, "c": 10.115}, "sites": [["Y", "1a", 0, 0, 0], ["Y", "2g", 0, 0, 0.3284], ["Ru", "2h", 0.5, 0.5, 0.1693], ["Pt", "1d", 0.5, 0.5, 0.5]], "relaxed_in": "r²SCAN", "starting_structure": "a calculated one from the Alexandria database"}, "values": {"plasma_frequency_eV": 4.59, "rms_fermi_velocity_1e5_m_per_s": 6.48, "resistivity_times_mean_free_path_1e-16_ohm_m2": 16.2, "lowest_plasma_frequency_eV": 4.14, "highest_plasma_frequency_eV": 5.4, "resistivity_times_mean_free_path_along_best_axis_1e-16_ohm_m2": 12.9, "resistivity_times_mean_free_path_along_worst_axis_1e-16_ohm_m2": 18.7}, "ground_state": {"method": "r²SCAN", "program": "dft", "energy_above_hull_meV_per_atom": 4, "magnetic_order": "none"}, "notes_on_the_results": {"notes": ["The plasma frequency is 4.14 eV in the ab plane and 5.40 along c, with a root mean square of 4.59. On their own k-mesh, these sums have 0.39 states per eV and atom at the Fermi level.", "The resistivity times λ is 18.7 × 10⁻¹⁶ Ω m² in the ab plane and 12.9 along c, with a harmonic mean of 16.2."]}, "run_times": {"this_property": ["r²SCAN single point with band energies, 2 runs (6 atoms, 384 k-points): 10 s (bands at 180 k-points) and 12 s (bands at 72 k-points) on 4 vCPUs (AMD EPYC).", "r²SCAN single point with band energies, 8 runs (6 atoms, 384 k-points): from 8 s (bands at 424 k-points) to 21 s (bands at 1,330 k-points) on 16 vCPUs (AMD EPYC), summing to 92 s.", "BoltzTraP2, band interpolation and Boltzmann transport, 5 runs (6 atoms, 5 bands): from 8 s (72 irreducible k-points) to 99 s (2,660 irreducible k-points) on 4 vCPUs (AMD EPYC), summing to 2.6 min.", "Together these used 36 vCPU-minutes."]}}